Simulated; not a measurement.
{"formula": "Ca2Co6P5", "space_group": "I4/mmm", "property": "orbital make-up of the electronic states", "method": {"name": "r²SCAN, with Löwdin's projections of the states", "program": "our DFT code", "known_error": "In our tests on 61 crystals, our DFT code and VASP agreed within 0.05 eV on a centre and 1 point on a share nine times in ten, but another choice of orbitals often changes a share by 10 to 60% of itself, and typically moves a centre by 0.1 eV, or by 0.3 for an early metal's d and 0.7 for a metal's p."}, "notes": ["Our DFT code projects the states on free atoms' orbitals, made orthogonal by Löwdin's method, and our own script averages over energy, so counts and shares are approximate.", "A shell's centre is the mean energy of the middle 80% of its filled states, over all its element's atoms, and its marks are the means around their 10% and 90% points. Its count includes its share of the bonds, so a formally empty shell has one too.", "Energies are from the Fermi level, and states are counted down to −12 eV, or −17 for P 3p. A shell may have gaps between its marks, so its centre is a mean and needn't be a level. Weight in a distant band can pull a mark far out, and the centre too.", "Densities of states are of both spins, and are converged to about 5%, except beside narrow peaks and in dips. Those at the Fermi level are averaged over about 0.1 eV, so beside a steep edge they take in its tail.", "The rest of the states lies in shells that aren't named, such as most elements' outer s, or in no orbital, as between the atoms. Most metals' empty p shells aren't projected on, so their neighbours' counts and shares take in part of that weight.", "The empty d shell of Ca is projected on for the shares, and not for the counts.", "The d shell of Ca is wide enough to take in part of the neighbours' states, so its weight at the Fermi level can be too high.", "The remaining notes are on the crystal's structure and ground state.", "r²SCAN puts the magnetic metals Cr, Fe and Co too low in energy beside many of their compounds, so one that has been made can seem unstable, most of all where that element is among its competing phases.", "r²SCAN can give a metal moments that are too large, or that the real one lacks, and can choose the wrong order."], "caution": "The crystal's structure or ground state is in some doubt; see the notes after the results.", "values": {"filled_shells": {"Co 3d": {"electrons_per_atom": 8.0, "centre_eV": -2.28, "lower_mark_eV": -4.8, "upper_mark_eV": -0.9}, "P 3p": {"electrons_per_atom": 3.9, "centre_eV": -5.11, "lower_mark_eV": -6.9, "upper_mark_eV": -2.4}}, "states_at_the_fermi_level_per_eV_per_atom": 0.44, "mean_states_per_eV_per_atom_in_ranges_from_the_fermi_level": {"−1.5 to 0 eV": 0.86, "−0.3 to 0 eV": 0.43, "0 to 0.3 eV": 0.46, "0 to 1.5 eV": 0.57}, "shares_at_the_fermi_level_percent": {"Co 3d": 67, "P 3p": 17, "Ca 3d": 9, "the rest": 8}, "states_at_the_fermi_level_per_eV_per_atom_of_its_element": {"Ca 3d": 0.24, "Co 3d": 0.63, "P 3p": 0.19}}, "structure": {"cell": {"a": 3.745, "c": 24.58}, "sites": [["Ca", "4e", 0, 0, 0.1508], ["Co", "4d", 0, 0.5, 0.25], ["Co", "8g", 0, 0.5, 0.052], ["P", "2a", 0, 0, 0], ["P", "4e", 0, 0, 0.2962], ["P", "4e", 0, 0, 0.402]], "relaxed_in": "r²SCAN", "starting_structure": "a calculated one from the Open Quantum Materials Database"}, "ground_state": {"method": "r²SCAN", "program": "our DFT code", "energy_above_hull_meV_per_atom": 21, "magnetic_order": "antiferromagnetic", "kind_of_order_is_decided_in_this_method": false}, "notes_on_the_results": {"notes": ["Within 1.5 eV of the Fermi level the density of states, per eV and atom and averaged over about 0.1 eV, is highest (1.60) at −1.20 eV. Within 1.5 eV of the Fermi level it is lowest (0.42) at +0.10 eV.", "The remaining notes are on the crystal's structure and ground state.", "The magnetic order is undecided, since the lowest states are too close to rank with confidence."]}, "run_times": {"this_property": ["Our DFT code, r²SCAN single point with density of states, 2 runs (26 atoms, 300 k-points, 972-point k-mesh for the density of states, spin-polarised): 1.8 to 1.9 min each on 16 vCPUs (AMD EPYC).", "Of these, the runs added for the analysis of the shells (methods run: r²SCAN) used 29 vCPU-minutes.", "Of these, the runs added for the analysis of the Fermi level (methods run: r²SCAN) used 31 vCPU-minutes.", "A calculation may also rest on runs that weren't added for it."]}}